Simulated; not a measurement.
{"formula": "Ba2Ag3Ga4Al", "space_group": "P-4m2", "property": "Bader charges", "method": {"name": "r²SCAN, with Bader's analysis of the density", "program": "our DFT code", "known_error": "In our tests on over 100 crystals, our DFT code's and VASP's mean charges of an element differed by 0.01 e in the median, and by about 0.3 e at most, in perchlorates, where our DFT code's match a calculation with all the electrons."}, "notes": ["Sites are numbered by element in the order of the structure's list, and are given only where an element's atoms differ by 0.05 e or more.", "A Bader charge is not an oxidation state: in a salt it's usually smaller, and in an alloy it also counts how the atoms share the space.", "Our own script averages the atoms' charges, and gives any maximum of the density on a bond between two like atoms of a non-metal or metalloid to those atoms.", "Electrons between the atoms, as in an electride, count as an atom's unless the density has a maximum there."], "values": {"mean_charges_e": {"Ba": 1.25, "Ag": -0.62, "Ga": -0.34, "Al": 0.72}, "charges_of_unlike_sites_e": {"Ag1": -0.53, "Ag2": -0.66, "Ga1": -0.01, "Ga2": -0.02, "Ga3": -0.67}, "mean_basin_volumes_Å3": {"Ba": 26.5, "Ag": 24.3, "Ga": 22.4, "Al": 16.6}}, "structure": {"cell": {"a": 4.533, "c": 11.302}, "sites": [["Ba", "2g", 0, 0.5, 0.2516], ["Ag", "1a", 0, 0, 0], ["Ag", "2g", 0, 0.5, 0.6284], ["Ga", "1c", 0.5, 0.5, 0.5], ["Ga", "1d", 0, 0, 0.5], ["Ga", "2g", 0, 0.5, 0.8724], ["Al", "1b", 0.5, 0.5, 0]], "relaxed_in": "r²SCAN", "starting_structure": "a calculated one from the Alexandria database"}, "ground_state": {"method": "r²SCAN", "program": "our DFT code", "energy_above_hull_meV_per_atom": 60, "magnetic_order": "none"}, "run_times": {"this_property": ["Our DFT code, r²SCAN single point with Bader charges (10 atoms, 384 k-points): 39 s on 4 vCPUs (AMD EPYC)."]}}